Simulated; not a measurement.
{"property": "capture of carriers at a defect's level", "host": "rock-salt MgO", "formula": "MgO", "space_group": "Fm-3m", "defect": "Au on a site of Mg", "symbol": "Au_Mg", "level": "(+3/+2)", "series": ["Capture at the levels of Au_Mg in rock-salt MgO", "Capture at the (+3/+2) level of Au_Mg in rock-salt MgO, alone and with a neighbouring defect", "Capture at the (+3/+2) level of defects on a site of Mg in rock-salt MgO", "Capture at the (+3/+2) level of Au on a cation's site, in several hosts"], "method": "Every value is calculated by DFT, and not measured, in our plane-wave PAW DFT code. Each is under its method's name: the screened hybrid HSE06; DD-r²SCAN, which is r²SCAN with a share of 1/ε∞ = 0.333 of unscreened exact exchange; the middle-range hybrid HISS; or plain r²SCAN, whose gap is too narrow. The cell has 160 sites, on r²SCAN's lattice, with one mean-value k-point and smooth cutoffs centred on 510 eV (HSE06 and HISS) and 540 eV (DD-r²SCAN and r²SCAN). Each charge's start came from a search of many sites, shapes and spins in r²SCAN and HSE06. HSE06 relaxed those starts. To find two states that a downhill path joins, one charge's structure is then given the other charge and relaxed. Each method relaxed both states at those spins, and followed each along the line through the minima, with closed shells kept unpolarised. Lower electronic states were searched for at both minima's structures, and not at the other points. The points take a looser SCF tolerance than the default, which moved a test's energy by under 0.2 meV. Where the carrier leaves its orbital on the defect, the difference of the two curves is extended as a straight line. Levels have Kumagai and Oba's correction (Phys. Rev. B 89, 195205), and count from that method's own band edges. The ions beyond the cell are added, as a second vibration that a point charge displaces, to the relaxation energies, Huang–Rhys factors, light, barriers and cross-sections. Cross-sections follow Alkauskas, Yan and Van de Walle (Phys. Rev. B 90, 075202), on each method's anharmonic curves. All take HSE06's electron–phonon coupling with the bands within 26 meV of the edge, uncorrected for the cell's charge, and a point charge's Sommerfeld factor at HSE06's harmonic mean mass. That analysis is by our own code. There is no spin–orbit coupling, dispersion term, vibrational entropy or narrowing of the gap by vibrations.", "lab_check": {"result": "This kind missed most of the marks that were set before it was compared with measurements. Only its levels passed. The figures are HSE06's, mostly for Si, Ge and GaN, and no gate oxide or silicon nitride was checked.", "levels": "Passed in HSE06 and DD-r²SCAN, and missed in the other two. 55 of 57 were found, and missed by 0.13 eV on average (10% of the gap), and by up to 0.67. DD-r²SCAN's missed by 0.13, HISS's by 0.18 and r²SCAN's by 0.28. Differences within a host missed by 0.14 eV, which is 90% of their mean size, though those over 0.2 eV had the right sign in 93% of pairs. The only three in oxides (Ga₂O₃ and ZnO) were all about 0.4 eV too shallow (34 to 71% of their depth). HSE06's gaps of GaN and AlN are 8% too narrow, and the other hybrids' 5 to 16% too wide. Oxides' gaps may be further off.", "relaxation_energies": "Missed. 20 were too large by 0.17 eV on average (53% of the measured mean), as an offset and not a factor, and the other hybrids' were larger still. In GaN about 0.07 eV of that comes from how the measured ones are defined. Changes within a host were good to 28%, and those over 0.1 eV had the right sign in 96% of pairs. Ten phonon energies were 37% too low, largely as they leave out the ions beyond the cell.", "light": "Missed. All 16 energies were too low, by 0.45 eV on average (17%; DD-r²SCAN's missed by 12% and HISS's by 11%) and by up to 1.3 in ZnO, though changes over 0.2 eV within a host all had the right sign. Ten widths in GaN were within 11% on average, but their order was unreliable.", "cross_sections": "Missed badly. 30 of 44 got a value. The 16 that release under three times their relaxation energy were off by a median factor of 10, and by up to 10⁵. The other 14 were off by a median factor of about 6,000, and by up to 10¹⁰ or more, nearly all too low, as were all 7 at attractive centres.", "barriers": "Missed. The cross-sections' own had a value for only 11, which missed by 0.02 eV on average, or as much as their size. Of the 16 classical barriers on the curves, 8 were under 0.1 eV, and the rest were 0.12 to 2.3 eV. So a high barrier or a small cross-section here doesn't show that the real capture is slow."}, "known_error": "A random sample, of 69 levels of 25 defects, was repeated in HSE06 in a cell about twice as large, at one k-point. In gaps over 2 eV the levels moved by 0.3% of the gap on average, the relaxation energies by 1.5% of their mean and the barriers by 5% of theirs. In narrower gaps those were 1.3%, 7% and 27%, the last mostly in a few cases. Cross-sections typically moved under twofold, but at worst by over 10⁵ (in Ge). By the later, fuller set of those repeats, about one in nine distances between the minima, and one in seven Huang–Rhys factors, moved by 10% or more. Searching 26 crossings in all coordinates changed their barriers by about 20% of their mean, and lowered 5 by over 0.1 eV. In a small cell, VASP's HSE06 repeated 172 sums of the two relaxation energies to 0.3% of their mean in the wider gaps, and to 0.5% in the narrower. In one more it ended in another electronic state, and was 55% higher. A barrier that rests on an extended curve is rough. Searching 47 defects again, with three times the random moves, found a state that was over 0.1 eV lower at 5 of their 154 stable charges (3%), all in oxides.", "definitions": "Q is the mass-weighted distance along the straight line from the higher charge's minimum (x = 0) to the lower's (x = 1). A charge's relaxation energy is its energy at the other's structure above its own minimum. Its phonon energy is from the cell's curvature along Q about that minimum, and its Huang–Rhys factor counts the phonons in its relaxation. A barrier on the curves is the least classical energy at which the two states meet, with the carrier at its band's edge. Tunnelling or a crossing off the line can make a real activation energy far lower, and a repulsive centre's field adds to it. Marcus's is (released − λ)²/4λ, for the mean relaxation energy λ, where the two are within twofold. A capture is inverted if it releases more than the final charge's relaxation energy. Light's energies are vertical ones, between the level and that band's edge. They're given where they lie in the gap and both charges keep the carrier on the defect, and don't show that it glows. A width is at half height, for a Gaussian. It takes one vibration along the line for all those in the cell, and so is narrower than they would give wherever soft and stiff ones both take part. A cross-section is for direct capture by many phonons alone, into one final structure, and is the coefficient over √(3kT/m), with the density-of-states mass. It leaves out capture through excited or hydrogen-like states, other vibrations, Auger capture and light, so a real one can be far larger. The carrier is taken to be in its band, though many oxides trap holes by themselves. A host's atom between the sites, with an empty site beside it, has sometimes just swung aside by about 1 Å, with its bonds whole. A small v is a vacancy.", "notes_with_values_in_HSE06_unless_they_name_another_method": ["Some of these results are doubtful; see the notes after them."], "band_gap_eV": {"HSE06": 6.54, "DD-r²SCAN": 8.62, "HISS": 7.81, "r²SCAN": 5.69}, "level_above_valence_band_eV": {"HSE06": 0.75, "DD-r²SCAN": 1.61, "HISS": 1.23, "r²SCAN": 0.05}, "distance_between_the_minima_u½Å": {"HSE06": 1.54, "DD-r²SCAN": 1.59, "HISS": 1.57, "r²SCAN": 1.46}, "longest_move_of_an_atom_Å": {"HSE06": 0.22, "DD-r²SCAN": 0.23, "HISS": 0.23, "r²SCAN": 0.21}, "part_of_each_relaxation_energy_from_ions_beyond_the_cell_eV": 0.42, "states": [{"charge": 3, "net_spin_μB": 0, "structure_in_HSE06": "One Au lies on a 6-fold site of Mg, with 6 O at 1.99 Å.", "relaxation_energy_eV": {"HSE06": 1.47, "DD-r²SCAN": 1.64, "HISS": 1.65, "r²SCAN": 1.16}, "phonon_energy_meV": {"HSE06": 69, "DD-r²SCAN": 72, "HISS": 73, "r²SCAN": 64}, "Huang_Rhys_factor": {"HSE06": 20.0, "DD-r²SCAN": 22.0, "HISS": 22.0, "r²SCAN": 16.0}}, {"charge": 2, "net_spin_μB": 1, "structure_in_HSE06": "One Au lies on a 6-fold site of Mg, with 6 O at 2.02 to 2.21 Å.", "relaxation_energy_eV": {"HSE06": 1.62, "DD-r²SCAN": 1.75, "HISS": 1.77, "r²SCAN": 1.42}, "phonon_energy_meV": {"HSE06": 63, "DD-r²SCAN": 64, "HISS": 65, "r²SCAN": 61}, "Huang_Rhys_factor": {"HSE06": 24.0, "DD-r²SCAN": 26.0, "HISS": 26.0, "r²SCAN": 21.0}}], "electron_capture": {"reaction": "Au_Mg(+3) + e⁻ → Au_Mg(+2)", "centre": "attractive", "energy_released_eV": {"HSE06": 5.79, "DD-r²SCAN": 7.01, "HISS": 6.58, "r²SCAN": 5.64}, "barrier_rests_on_an_extended_curve_in": "HSE06, DD-r²SCAN, HISS and r²SCAN", "barrier_on_the_curves_eV": {"HSE06": "over 2.5", "DD-r²SCAN": "over 2.5", "HISS": "over 2.5", "r²SCAN": "over 2.5"}, "Marcus's_barrier_eV": {"HSE06": "over 2.5", "DD-r²SCAN": "over 2.5", "HISS": "over 2.5", "r²SCAN": "over 2.5"}, "emitted_light_eV": {"HSE06": 4.17, "DD-r²SCAN": 5.25, "HISS": 4.81, "r²SCAN": 4.22}, "its_width_at_0_K_eV": {"HSE06": 0.82, "DD-r²SCAN": 0.76, "HISS": 0.86}, "doubts_on_the_cross_section": "In HSE06 the capture releases over three times its relaxation energy, where one vibration gives far too little, and other routes usually take over. An attractive centre often captures much faster through its hydrogen-like states.", "direct_multiphonon_cross_section_at_300_K_cm²": {"HSE06": "under 1e-24", "DD-r²SCAN": "under 1e-24", "HISS": "under 1e-24", "r²SCAN": "under 1e-24"}, "in_HSE06": {"coupling_eV_per_u½Å": 0.2, "coupling_taken_at": "Au_Mg(+2)", "Sommerfeld_factor_at_300_K": 30.0}}, "hole_capture": {"reaction": "Au_Mg(+2) + h⁺ → Au_Mg(+3)", "centre": "repulsive", "energy_released_eV": {"HSE06": 0.75, "DD-r²SCAN": 1.61, "HISS": 1.23, "r²SCAN": 0.05}, "barrier_on_the_curves_eV": {"DD-r²SCAN": 0.0, "HISS": 0.03}, "Marcus's_barrier_eV": {"HSE06": 0.1, "DD-r²SCAN": 0.0, "HISS": 0.03, "r²SCAN": 0.3}, "absorbed_light_that_frees_the_carrier_eV": {"HSE06": 2.37, "DD-r²SCAN": 3.37, "HISS": 3.0, "r²SCAN": 1.47}, "doubts_on_the_cross_section": "The coupling along the line is very weak, as it is where symmetry forbids it, so other vibrations, or a band just past the edge, may carry the capture. A point charge overstates the repulsion of so heavy or weakly screened a carrier.", "direct_multiphonon_cross_section_at_300_K_cm²": {"HSE06": "under 1e-24", "DD-r²SCAN": 5.9e-24, "HISS": 2.2e-24, "r²SCAN": "under 1e-24"}, "in_HSE06": {"coupling_eV_per_u½Å": 0.0004, "coupling_taken_at": "Au_Mg(+3)", "Sommerfeld_factor_at_300_K": 5.8e-06}}, "agreement_between_methods": {"the_level_lies": {"in the gap's lower half": "HSE06, DD-r²SCAN, HISS and r²SCAN"}, "the_lower_barrier_on_the_curves_is": {"the hole's": "HSE06, DD-r²SCAN, HISS and r²SCAN"}, "the_electron's_capture_is": {"inverted": "HSE06, DD-r²SCAN, HISS and r²SCAN"}, "the_hole's_capture_is": {"not inverted": "HSE06, DD-r²SCAN, HISS and r²SCAN"}, "range_of_λ_among_the_hybrids_as_percent_of_its_mean": 10}, "atoms_in_HSE06": {"orbital_that_takes_the_carrier": "By Löwdin's projections at x = 0.5 and one k-point, which can make like atoms differ, it has 33% on Au1 (mostly d), 21% on O5 (mostly p) and 21% on O6 (mostly p), and 1% on the half of the atoms that is furthest from the defect.", "bonds_and_near_distances_that_change_most_Å_from_+3_to_+2": ["O5–Mg5 2.326 → 2.080", "Mg4–O6 2.325 → 2.080", "O5–Au1 1.991 → 2.212", "O6–Au1 1.991 → 2.212", "Mg3–O1 2.323 → 2.263", "Mg2–O3 2.323 → 2.263"], "columns": "atom | place at x = 0, in Å from the defect's middle | move to x = 1, in Å | moments at x = 0 and 1, in μB | Bader charges likewise", "nearest_atoms": ["Au1 | 0.00 0.00 0.00 | 0.00 0.00 0.00 | 0.00 0.38 | 1.67 1.38", "O1 | 0.00 0.00 1.99 | 0.00 0.00 0.03 | 0.00 0.03 | -1.34 -1.39", "O2 | 1.99 0.00 0.00 | 0.03 0.00 0.00 | 0.00 0.03 | -1.34 -1.39", "O3 | -1.99 0.00 0.00 | -0.03 0.00 0.00 | 0.00 0.03 | -1.34 -1.39", "O4 | 0.00 0.00 -1.99 | 0.00 0.00 -0.03 | 0.00 0.03 | -1.34 -1.39", "O5 | 0.00 -1.99 0.00 | 0.00 -0.22 0.00 | 0.00 0.23 | -1.34 -1.48", "O6 | 0.00 1.99 0.00 | 0.00 0.22 0.00 | 0.00 0.23 | -1.34 -1.48", "Mg1 | 2.17 -2.17 0.00 | -0.04 -0.01 0.00 | 0.00 0.00 | 1.74 1.74", "Mg2 | -4.31 0.00 0.00 | 0.03 0.00 0.00 | 0.00 0.00 | 1.74 1.74", "Mg3 | 0.00 0.00 4.31 | 0.00 0.00 -0.03 | 0.00 0.00 | 1.74 1.74", "Mg4 | 0.00 4.32 0.00 | 0.00 -0.03 0.00 | 0.00 0.01 | 1.74 1.74", "Mg5 | 0.00 -4.32 0.00 | 0.00 0.03 0.00 | 0.00 0.01 | 1.74 1.74"]}, "curves_in_HSE06": {"columns": "x | Q in u½Å | the cell's energy in eV above its own minimum, of Au_Mg(+3) | of Au_Mg(+2). Brackets mark a point that the curve leaves out, as one charge's electrons are changing their state there or before it, and a dash one that wasn't obtained.", "points": ["-1.16 | -1.78 | 2.644 | –", "-0.89 | -1.38 | 1.437 | –", "-0.62 | -0.96 | 0.633 | –", "-0.34 | -0.52 | 0.171 | (1.679)", "0.00 | 0.00 | 0.000 | 1.197", "0.25 | 0.38 | 0.079 | 0.654", "0.50 | 0.77 | 0.297 | 0.284", "0.75 | 1.15 | 0.627 | 0.070", "1.00 | 1.54 | 1.045 | 0.000", "1.35 | 2.08 | 1.734 | 0.137", "1.74 | 2.67 | (2.531) | 0.606", "2.11 | 3.25 | (3.362) | 1.419", "2.49 | 3.82 | – | 2.630"]}, "host_crystal": {"primitive_cell_Å": ["2.1019 -2.1019 0.0000", "-2.1019 0.0000 -2.1019", "2.1019 2.1019 0.0000"], "supercell_matrix": [[1, 4, 5], [-1, -2, 3], [3, -2, -1]], "nearest_image_Å": 12.6, "means_over_directions_in_r²SCAN": {"optical_permittivity": 3.01, "static_permittivity": 9.8, "mean_longitudinal_optical_phonon_meV": 89}, "masses_of_one_band_and_valley_in_HSE06": {"electron": {"density_of_states": 0.36, "harmonic_mean": 0.36}, "hole": {"density_of_states": 2.3, "harmonic_mean": 0.86}}}, "notes_on_the_results": {"notes_with_values_in_HSE06_unless_they_name_another_method": ["In r²SCAN the curves leave out one or more points at or between the minima, from where the energy or slope breaks from their trend, so barriers beyond that are less sure."]}, "run_times": ["HSE06 relaxation and search for lower electronic states in our DFT code, 3 runs (160 atoms): 18 to 23 s each on one H100.", "HSE06 in our DFT code: both charges' relaxations, the points of both curves, and the searches for lower electronic states (160 atoms): 184 s on one H100.", "HSE06 relaxation of the perfect supercell, and band edges in the primitive cell, in our DFT code (160 atoms): 14 s on one H200.", "HSE06 electron–phonon couplings with the band edges in our DFT code (160 atoms): 108 s on one H100.", "DD-r²SCAN in our DFT code: both charges' relaxations, the points of both curves, and the searches for lower electronic states (160 atoms): 331 s on one H100.", "DD-r²SCAN relaxation of the perfect supercell, and band edges in the primitive cell, in our DFT code (160 atoms): 20 s on one H200.", "HISS in our DFT code: both charges' relaxations, the points of both curves, and the searches for lower electronic states (160 atoms): 209 s on one H100.", "HISS relaxation of the perfect supercell, and band edges in the primitive cell, in our DFT code (160 atoms): 35 s on one H200.", "r²SCAN in our DFT code: both charges' relaxations, the points of both curves, and the searches for lower electronic states (160 atoms): 940 s on 32 vCPUs (AMD EPYC 9755).", "r²SCAN relaxation of the perfect supercell, and band edges in the primitive cell, in our DFT code (160 atoms): 13 s on 32 vCPUs (AMD EPYC)."]}